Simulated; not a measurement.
{"formula": "CsSmS2", "space_group": "P6_3/mmc", "property": "Seebeck coefficient against doping and temperature", "of": {"carriers": "holes"}, "method": {"name": "Boltzmann equation at a constant relaxation time, on r²SCAN's bands with spin–orbit coupling and without rVV10", "program": "VASP 6.6.1 and BoltzTraP2 26.3.1", "known_error": "In our only tests with gaps over 1 eV in r²SCAN, on three oxides and TiCoSb, whose gaps reach 2.2 eV, it fell short of all 14 measured coefficients, typically by a third. Our checks add no k-points between the lines that a note describes, so a value can occasionally be off by several times what they show, above all where many bands cross near an edge, as in a supercell."}, "notes": ["The bands are VASP's, with its own PAW files, since our DFT code can't give spin–orbit coupling with the PAW files that we made to hold 4f in the core. So their gap without the coupling can differ from the ground state's.", "Each mass is that of one parabolic band with as many holes and the same conductivity or Seebeck coefficient.", "The values without an axis are for grains of all orientations side by side.", "While one sign of carrier conducts, the coefficient depends on how the relaxation time changes with energy, and not on its length. The second set of values has scattering in proportion to the density of states, which in doped crystals missed measurements by more, nearly always falling short, and sometimes had the wrong sign.", "Doping only moves the Fermi level in the static crystal's bands, which is crude at 10²¹ per cm³. Phonon drag and polarons are left out, and whether the crystal can be so doped or so heated isn't calculated.", "The remaining notes are on the crystal's structure and ground state.", "Sm is calculated as trivalent, with its 4f electrons held in the core, so their moment and levels are left out. Its PAW file is pslibrary's, regenerated with an added f projector that was set by agreement with VASP.", "Sm's empty 4f level may really lie below the conduction band, and narrow the gap.", "The gap in r²SCAN+rVV10 is usually too narrow, unless a real 4f level lies inside it."], "caution": "Some of these results are doubtful; see the notes after them.", "values": {"net_doping_per_cm3": [1e+18, 1e+19, 1e+20, 1e+21], "seebeck_coefficient_microvolt_per_K": {"300 K": [583, 386, 197, 71], "600 K": [692, 494, 301, 139], "900 K": [766, 568, 372, 195]}, "seebeck_coefficient_with_scattering_by_density_of_states_microvolt_per_K": {"300 K": [531, 334, 143, 15], "600 K": [620, 422, 226, 63], "900 K": [683, 485, 289, 114]}, "seebeck_coefficient_by_axis_microvolt_per_K": {"a": {"300 K": [579, 381, 192, 69], "600 K": [689, 491, 297, 138], "900 K": [764, 566, 370, 195]}, "c": {"300 K": [680, 481, 281, null], "600 K": [null, null, null, null], "900 K": [null, null, null, null]}}, "conductivity_over_relaxation_time_1e18_per_ohm_m_s": {"300 K": [0.02, 0.2, 1.9, 13], "600 K": [0.014, 0.14, 1.4, 11], "900 K": [0.011, 0.11, 1.1, 9.8]}, "conductivity_over_relaxation_time_by_axis_1e18_per_ohm_m_s": {"a": {"300 K": [0.029, 0.29, 2.7, 17], "600 K": [0.02, 0.2, 1.9, 15], "900 K": [0.016, 0.16, 1.5, 13]}, "c": {"300 K": [0.0025, 0.025, 0.29, null], "600 K": [null, null, null, null], "900 K": [null, null, null, null]}}, "fermi_level_below_the_valence_band_top_eV": {"300 K": [-0.12, -0.06, 0.01, 0.13], "600 K": [-0.3, -0.18, -0.05, 0.1], "900 K": [-0.5, -0.33, -0.14, 0.06]}, "conductivity_mass_in_electron_masses": {"300 K": [1.4, 1.4, 1.5, 2.2], "600 K": [1.9, 2.0, 2.0, 2.6], "900 K": [2.5, 2.5, 2.5, 2.9]}, "seebeck_mass_in_electron_masses": {"300 K": [2.0, 2.0, 2.0, 2.4], "600 K": [2.3, 2.3, 2.4, 2.8], "900 K": [2.7, 2.8, 2.8, 3.1]}, "highest_power_factor_over_relaxation_time_1e10_W_per_m_K2_s": {"300 K": 7.7, "600 K": 21, "900 K": 37}, "doping_at_that_power_factor_per_cm3": {"300 K": 2e+20, "600 K": 1e+21, "900 K": 1e+21}, "seebeck_coefficient_at_that_power_factor_microvolt_per_K": {"300 K": 151, "600 K": 139, "900 K": 195}, "gap_of_these_bands_eV": 2.47}, "structure": {"cell": {"a": 4.144, "c": 16.063}, "sites": [["Cs", "2c", "1/3", "2/3", 0.25], ["Sm", "2a", 0, 0, 0], ["S", "4f", "1/3", "2/3", 0.5934]], "relaxed_in": "r²SCAN+rVV10", "starting_structure": "a calculated one from the Open Quantum Materials Database"}, "ground_state": {"method": "r²SCAN+rVV10", "program": "our DFT code", "energy_above_hull_meV_per_atom": 0, "magnetic_order_without_4f_moments": "none"}, "notes_on_the_results": {"notes": ["The bands have a gap of 2.47 eV, against a gap of 2.53 eV without spin–orbit coupling. The 4f electrons of Sm are held in the core. That leaves out their moments, which would scatter the carriers, and their levels, which may lie in the gap and trap them.", "The sums count the calculated bands' states within 1.2 eV of the band edges, with BoltzTraP2's limit on the Fermi function's argument (fd._FD_XMAX) set to 60. For the second set, our script finds the mean squared velocity at each energy in bins of 0.005 meV, on up to eight randomly shifted k-meshes.", "BoltzTraP2 interpolated the bands from 175 k-points that symmetry leaves distinct, and misses further points near the edges by about 3 meV. The crystal's lattice planes lie up to 16.1 Å apart, so each k-point near a band edge was put on a line of 12 across the zone, at right angles to those planes. As a check, the sums were repeated with lines of half as many, and with a Fourier series that is smoother from one line to the next, each time with other random shifts. That changes the given tables of Seebeck coefficients and conductivities by 5% or less, with a coefficient's size taken as at least 86 μV/K and at most 500. Any that it changes by over 5%, or doesn't give, is null, as is an axis's coefficient wherever its conductivity is. So is any mass or power factor that rests on one, or itself changes by over 10%, or whose best doping isn't settled.", "The highest power factor is sought among the dopings of 10¹⁷ to 10²¹ per cm³ that give the coefficient the carriers' own sign, and leave the Fermi level within 0.5 eV of the gap. At 600 and 900 K it is still rising at one of those limits."]}, "run_times": {"this_property": ["VASP, r²SCAN single point, 2 runs (8 atoms): 52 s (50 k-points, light settings) and 91 s (98 k-points) on 4 vCPUs (Intel Xeon).", "VASP, r²SCAN single point with band energies (8 atoms, 72 k-points, bands at 55 k-points): 3.6 min on 4 vCPUs (Intel Xeon).", "VASP, r²SCAN+SOC single point with band energies, 4 runs (8 atoms, 72 k-points): from 7.7 min (bands at 12 k-points) to 17 min (bands at 114 k-points) on 16 vCPUs, summing to 45 min.", "BoltzTraP2, band interpolation and Boltzmann transport, 3 runs (8 atoms, 8 bands): from 12 s to 13 s (both of those: 175 irreducible k-points) on 4 vCPUs (AMD EPYC), summing to 37 s.", "Together these used 12 vCPU-hours."]}}